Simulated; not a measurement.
{"step": "BO* → B* + O*", "face": "NiSi₂(111)", "about": "Part of a survey of atoms and small clusters of C, B, Si and P, some with N or O, which a precursor or co-reactant might leave in the thermal atomic layer deposition of NiSi2 on itself. The slab was cut from the crystal at rev-vdW-DF2's lattice (a = 5.437 Å), and is 10.9 Å thick, with its lowest 50% of atoms held and Si outermost. In rev-vdW-DF2 it had the lowest surface energy of 18 endings of 9 low-index faces that aren't polar, each in its smallest cell, at chemical potentials midway between those of the film's equilibria with its two neighbouring solids. In rev-vdW-DF2's tests of this slab with Cl, CO and an adatom, a finer k-mesh than the energies' moved an energy of adsorption by up to 0.02 eV (2.5%), a wider cell (where the site was the same) by 0.009 eV (1.1%), and more held layers by 0.01 eV (1.2%), where the percentages are of those energies' mean size.", "method": "Plane-wave PAW DFT in our DFT code. rev-vdW-DF2 made the structures and vibrations, from starts that learned potentials proposed, and r²SCAN+rVV10, optB88-vdW and RPBE are single points on those structures. optB88-vdW is close kin to rev-vdW-DF2, so their agreement shows little, and RPBE has no dispersion, so it binds large fragments too weakly. A star marks what is adsorbed. Each fragment is alone in its cell on a clean face, where a film that grows is crowded and rough. Energies are electronic, with no zero-point energy unless they say so. The slab is Ni36Si72, with its lowest 54 atoms held, in a cell of 1.15 nm² by 25 Å, with a dipole correction. Its k-mesh is 2×2 shifted for structures and 3×3 shifted for energies, which are extrapolated from a Gaussian smearing of 0.2 eV. Each energy had a search for lower electronic states. rev-vdW-DF2's also tested for a magnet, and the other methods have spin only where it found one. Wavenumbers are with the slab held still, so by the reduced mass the stretch of a bond to one of its atoms is too low, by up to about half where that atom is much the lighter. Reactants and products are each at their lowest found, and apart, from runs that aren't among those timed here. Atoms count as bonded within 1.22 times the sum of their covalent radii plus 0.1 Å, and hollows of different stacking aren't told apart.", "search": "The learned potential PET-MAD began 18 scans and 40 guesses with the bonds half made, and refined the lowest, which it also tried at 24 other places. Another learned potential climbed from 32 copies of the lowest tops. DFT tried 3 of the lowest paths, and a lower one may exist. Moves between sites and conformers are taken to be faster than the step. One calculator jumped between all these structures, which is the likely cause of any warning on its trajectory's energy.", "known_errors": ["Against 15 barriers of small molecules on Ru, Rh, Ir and NiAl, derived from measurements (three are those of functionals that match molecular beams, one of them RPBE), the mean absolute error was 0.41 eV (46% of the mean size) in rev-vdW-DF2, 0.50 (55%) in r²SCAN+rVV10, 0.35 (39%) in optB88-vdW and 0.16 (18%) in RPBE. On average rev-vdW-DF2 put the 7 from the gas 0.56 eV (77%) too low, the 5 splittings on the surface 0.29 eV (31%) too low and the 3 recombinations 0.28 eV (22%) too high. In rev-vdW-DF2, 29 differences between them of over 0.2 eV (0.87 on average) were 58% off, and 86% had the right sign. So rev-vdW-DF2 missed our pass mark (0.2 eV and 25%, with differences under 50% off and 85% right in sign). RPBE met it. Trends between faces are barely tested. No measured case had a halogen, a precursor or a large ligand, or was on Mo or a silicide.", "No measured case had B, Si, P, a bare cluster or a C–C scission, and the error in an energy of formation grows with each atom.", "A random 162 steps were searched again on PET-MAD alone, about three times as hard and from another seed. In rev-vdW-DF2 its top was over 0.1 eV lower (about 14% of a typical barrier) in 24, and that much higher in 11. Only 10 of the lower ones were converged saddles that lead to the products, and those were at most 0.5 eV lower.", "As a test of the program alone, VASP made r²SCAN+rVV10 single points on the same structures for 1099 steps of smaller fragments without spin. Its barriers differed from our DFT code's by a mean 0.004 eV (0.6% of their mean size), and by at most 0.03."], "outcome": "The top is a saddle that was converged on DFT's forces, with a negative curvature along its mode. DFT relaxations from its two sides gave the structures before and after it. Those could stop at 0.05 eV/Å, so either may be a shelf and no true minimum.", "top_above_the_reactants_eV": {"rev-vdW-DF2": 2.23, "r²SCAN+rVV10": 2.32, "optB88-vdW": 2.16, "RPBE": 2.18, "range": "0.16 eV, 7% of their mean size (0.16 eV without RPBE)"}, "reaction_energy_eV": {"rev-vdW-DF2": 1.8, "r²SCAN+rVV10": 2.0, "optB88-vdW": 1.69, "RPBE": 1.62, "range": "0.38 eV, 21% of their mean size (0.31 eV without RPBE)", "signs": "agree"}, "rates": {"about": "By transition-state theory, at kT/h over the highest in free energy of the top and the two sides, with no tunnelling, diffusion or count of equivalent paths. Where two fragments meet, a constant is per site, and is to be multiplied by both coverages. The adsorbate's atoms vibrate harmonically on a rigid slab, with imaginary modes and those under 50 cm⁻¹ raised to that, which understates the entropy of what is loosely bound.", "°C": [200, 300, 400], "forward": {"rev-vdW-DF2_zero_point_change_to_the_top_eV": -0.03, "rev-vdW-DF2_prefactor_over_the_top_at_300_°C_per_s": "9.0e+12", "log10_rate_constant_per_s": {"rev-vdW-DF2": [-10.5, -6.4, -3.5], "r²SCAN+rVV10": [-11.5, -7.2, -4.1], "optB88-vdW": [-9.8, -5.8, -3.0], "RPBE": [-10.0, -5.9, -3.1], "range": [1.7, 1.4, 1.1], "range_without_RPBE": [1.7, 1.4, 1.1]}}, "backward": {"rev-vdW-DF2_zero_point_change_to_the_top_eV": -0.01, "rev-vdW-DF2_prefactor_over_the_top_at_300_°C_per_s": "2.4e+12", "log10_rate_constant_per_s": {"rev-vdW-DF2": [7.9, 8.7, 9.2], "r²SCAN+rVV10": [9.1, 9.7, 10.1], "optB88-vdW": [7.4, 8.3, 8.9], "RPBE": [6.5, 7.5, 8.2], "range": [2.6, 2.2, 1.9], "range_without_RPBE": [1.7, 1.4, 1.2]}}}, "in_rev-vdW-DF2": {"apart": {"BO*": "B to 1 Ni and 3 Si; O to 1 Si", "B*": "B to 1 Ni and 3 Si", "O*": "O to 1 Si"}, "along_the_path": {"before": {"eV_against_the_top_on_the_structures_mesh": -2.27, "parting_B1–O2_Å": 1.39, "bonded": "B to 1 Ni and 3 Si; O to 1 Si"}, "top": {"eV_against_the_top_on_the_structures_mesh": 0.0, "parting_B1–O2_Å": 3.59, "bonded": "B to 1 Ni and 2 Si; O to 1 Si"}, "after": {"eV_against_the_top_on_the_structures_mesh": -0.07, "parting_B1–O2_Å": 3.79, "bonded": "B to 1 Ni and 2 Si; O to 1 Ni and 1 Si"}}, "at_the_top": {"bonds_to_the_slab_Å": {"B1–Ni(s)": [1.96], "B1–Si(s)": [1.97, 1.98], "O2–Si(s)": [1.57]}, "bader_charge_e": -2.39, "bader_charges_e": {"B1": -1.04, "O2": -1.35}, "work_function_eV": {"clean": 4.74, "with_it": 5.3}, "d_band_centre_of_the_bonded_atoms_when_clean_eV": -2.67, "largest_move_of_a_slab_atom_Å": 0.23, "wavenumbers_cm-1": "85i 141 251 493 689 828", "structure_Å": "B1 0.00 0.00 0.80; O2 3.35 -1.12 1.45; Ni(s) 0.86 -0.50 -0.88; Si(s) -1.17 -1.46 0.19; Si(s) 0.68 1.76 0.21; Si(s) 2.68 -1.56 0.10"}}, "run_times": ["a search for a fragment's poses with the learned potential PET-MAD (110 atoms): 260 s on 16 vCPUs (Intel Xeon).", "a search for a step's saddles with the learned potential PET-MAD (110 atoms): 1,458 s on 16 vCPUs (Intel Xeon).", "rev-vdW-DF2 search for a saddle and its ends in our DFT code, with the learned potential PET-MAD choosing the steps, 2 runs (110 atoms): 449 to 1,749 s each on 16 vCPUs (AMD EPYC, Intel Xeon).", "rev-vdW-DF2 relaxation of a slab in our DFT code (108 atoms): 33 s on 16 vCPUs (AMD EPYC).", "rev-vdW-DF2 single point on a slab in our DFT code, with a search for lower electronic states, 3 runs (108 to 110 atoms): 17 to 300 s each on 16 vCPUs (AMD EPYC).", "r²SCAN+rVV10 single point on a slab in our DFT code, with a search for lower electronic states, 2 runs (108 to 110 atoms): 141 to 163 s each on 16 vCPUs (AMD EPYC).", "optB88-vdW single point on a slab in our DFT code, with a search for lower electronic states, 2 runs (108 to 110 atoms): 29 to 84 s each on 16 vCPUs (AMD EPYC, Intel Xeon).", "RPBE single point on a slab in our DFT code, with a search for lower electronic states, 2 runs (108 to 110 atoms): 36 to 50 s each on 16 vCPUs (AMD EPYC, Intel Xeon).", "searches for saddles and their ends with a learned potential, and not DFT (110 atoms): 18 s on one shared H100.", "rev-vdW-DF2 force constants of an adsorbate by finite differences in our DFT code (110 atoms): 449 s on 16 vCPUs (Intel Xeon)."]}